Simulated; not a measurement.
{"formula": "BaYGa", "space_group": "Cmcm", "property": "one free layer's structure and bands, and the energy to peel it off the crystal", "method": {"name": "r²SCAN+rVV10", "program": "dft", "known_error": "Layers with moments or a Hubbard U are all but untested against measurement, and in our tests of r²SCAN+rVV10 on others its exfoliation energies lay within the wide scatter of measurements for three crystals and 35% under the one measurement for a fourth, and of gapless layers only graphene has been compared, whose work function it put 0.3 eV too low."}, "notes": ["The layer's values leave out spin–orbit coupling.", "The free layer keeps the order of spins that it has within the crystal, and no other was tried.", "r²SCAN can give a metal moments that the real one lacks, so the layer's may be false, and so may the bands that it has with them.", "The layer was relaxed with about 14 Å of vacuum between its images, keeping its symmetry, and wasn't tested for distortions or unstable vibrations. Its cell is converged to about 0.3% by its stress, with any steps made between relaxations in fixed cells.", "The space group and the ground state are the bulk crystal's, as are the sizes of the errors in the later notes, though their warnings about the method hold for the layer too.", "The remaining notes are on the crystal's structure and ground state.", "r²SCAN+rVV10 can give a metal moments that are too large, or that the real one lacks, and can choose the wrong order."], "caution": "Some of these results are doubtful; see the notes after them.", "values": {"exfoliation_energy_meV_per_Å2": 41.8, "exfoliation_energy_meV_per_atom": 123, "layer_band_gap_eV": 0.0, "layer_states_at_fermi_level_per_eV_per_atom": 0.86, "layer_work_function_eV": 2.3, "layer_magnetic_order": "ferromagnetic", "layer_net_moment_μB_per_formula_unit": 0.38, "layer_thickness_between_outermost_nuclei_Å": 8.46, "layer_strain_when_freed_percent": {"least": -0.2, "greatest": 0.0}, "layer_spacing_in_the_crystal_Å": 12.3, "shortest_contact_between_layers_Å": 4.66}, "structure": {"free_layer": {"layer_group_in_its_standard_setting": "pmma", "cell": {"a": 4.114, "b": 4.291, "gamma": 90.0}, "columns": ["element", "x", "y", "height_Å", "moment_within_its_sphere_μB"], "atoms": [["Ba", 0.75, 0.0, -4.231, 0.04], ["Ba", 0.25, 0.0, 4.231, 0.04], ["Y", 0.25, 0.5, -1.456, 0.14], ["Y", 0.75, 0.5, 1.456, 0.14], ["Ga", 0.75, 0.0, -0.837, -0.02], ["Ga", 0.25, 0.0, 0.837, -0.02]], "relaxed_in": "r²SCAN+rVV10"}, "bulk_crystal": {"cell": {"a": 4.298, "b": 24.591, "c": 4.114}, "sites": [["Ba", "4c", 0, 0.177, 0.25], ["Y", "4c", 0, 0.4417, 0.25], ["Ga", "4c", 0, 0.0344, 0.25]], "relaxed_in": "r²SCAN+rVV10", "starting_structure": "a calculated one from the Alexandria database"}}, "ground_state": {"method": "r²SCAN+rVV10", "program": "dft", "energy_above_hull_meV_per_atom": 108, "magnetic_order": "ferromagnetic", "kind_of_order_is_decided_in_this_method": false}, "notes_on_the_results": {"notes": ["Those differ slightly, which adds to the error of any difference between the runs, and can by itself fail a check.", "The shortest contact between the crystal's layers is Ba–Ba, which may be partly a chemical bond, unlike those in the van der Waals crystals of our tests.", "The remaining notes are on the crystal's structure and ground state.", "The magnetic order is undecided, since a rougher run with opposed spins, which are slight within the atomic spheres, ended near or below parallel spins and wasn't followed up."]}, "run_times": {"this_property": ["r²SCAN+rVV10 single point, 3 runs (6 atoms, 1,092 k-points, spin-polarised): 1.8 to 2.6 min each on 16 vCPUs (Intel Xeon), summing to 6.3 min.", "r²SCAN+rVV10 single point, 3 runs (6 atoms, 182 k-points, spin-polarised, cell with vacuum): 34 s to 3.5 min each on 16 vCPUs, summing to 5.4 min.", "r²SCAN+rVV10 relaxation in a fixed cell, with its SCF unconverged (6 atoms, 182 k-points, spin-polarised, cell with vacuum, 2 steps): 3.8 min on 16 vCPUs (AMD EPYC).", "r²SCAN+rVV10 relaxation in a fixed cell, 7 runs (6 atoms, 182 k-points, spin-polarised, cell with vacuum): from 96 s (2 steps) to 9.7 min (4 steps) on 16 vCPUs (Intel Xeon), summing to 33 min.", "r²SCAN+rVV10 single point with band energies, 2 runs (6 atoms, 182 k-points, bands at 129 k-points, spin-polarised, cell with vacuum): 3.0 to 3.1 min each on 16 vCPUs (Intel Xeon).", "Together these used 15 vCPU-hours."]}}